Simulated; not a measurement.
{"formula": "BaHAsO4·H2O", "space_group": "Pbca", "property": "refractive index and optical absorption", "method": {"name": "r²SCAN by independent particles, moved to HSE06's gap, without excitons, local fields, phonons or spin–orbit coupling", "program": "dft", "known_error": "In our tests on 54 crystals with direct gaps over 1.2 eV, it missed the refractive index measured below the gap by 3% on average, while Abbe numbers were about a quarter too high, and absorption near the edge was often only half the measured."}, "notes": ["The onsets share the error of HSE06's gap. In our tests on 19 crystals other than halides to which it gave over 6 eV, HSE06 missed the measured gap, mostly an edge of absorption, by 0.65 eV on average, and was usually too narrow.", "The remaining notes are on the crystal's structure and ground state.", "The gap in r²SCAN is typically 20 to 30% too narrow, by our tests."], "values": {"refractive_index_at_long_wavelengths": 1.64, "electronic_permittivity": 2.7, "refractive_index_at_589_nm": 1.66, "refractive_index_at_589_nm_by_polarisation": {"along a": 1.65, "along b": 1.66, "along c": 1.66}, "birefringence_at_long_wavelengths": 0.013, "birefringence_at_589_nm": 0.013, "abbe_number": 61, "onset_of_direct_absorption_at_1_per_μm_eV": 6.59, "onset_above_band_gap_eV": 0.43, "onset_of_direct_absorption_at_10_per_μm_eV": 7.23, "direct_absorption_at_589_nm_per_μm": 0, "efficiency_of_an_ideal_solar_cell_0.5_μm_thick_by_direct_absorption_percent": 0.0}, "measured": ["Measured on BaHAsO4(H2O) (phase not stated): refractive index 1.635 (at 589 nm, single value listed).", "Measured on BaHAsO4(H2O) (phase not stated): refractive index 1.635 (single value).", "Measured on BaHAsO4(H2O)1 (phase not stated): refractive index 1.635 (at 589 nm)."], "structure": {"cell": {"a": 7.811, "b": 8.729, "c": 14.625}, "sites": [["Ba", "8c", 0.1383, 0.1847, 0.0826], ["H", "8c", 0.0471, 0.6745, 0.6329], ["H", "8c", 0.0951, 0.5992, 0.7277], ["H", "8c", 0.2747, 0.2548, 0.3081], ["As", "8c", 0.1513, 0.0602, 0.3866], ["O", "8c", 0.0089, 0.6616, 0.0667], ["O", "8c", 0.0913, 0.6107, 0.8453], ["O", "8c", 0.1196, 0.5964, 0.6617], ["O", "8c", 0.183, 0.5565, 0.4589], ["O", "8c", 0.2135, 0.1609, 0.2872]], "relaxed_in": "r²SCAN", "starting_structure": "a measured one from the Crystallography Open Database"}, "ground_state": {"method": "r²SCAN", "program": "dft", "energy_above_hull_meV_per_atom": 0, "magnetic_order": "none"}, "notes_on_the_results": {"notes": ["Every transition is moved up by 1.21 eV, which makes the least direct gap 6.17 eV, as in HSE06. That is also its band gap, to within 0.02 eV.", "The transition across r²SCAN's least direct gap, at Γ, is weak: its Kane energy 2|p|²/m is 0.13 eV, as a mean over polarisations (0.40 along a, 0.00 along b and 0.00 along c). That is summed over the 2 transitions within about 0.03 eV of the lowest. The first transition at that point whose mean Kane energy is 1 eV or more lies 0.53 eV higher.", "Direct absorption that is under 1 per μm, but can still matter in a thick piece, begins at the least direct gap of 6.17 eV.", "Some polarisation reaches 1 per μm at 6.46 eV, and at 6.76 eV all of them do, a spread of 0.31 eV. By axis, it is first reached at 6.70 eV along a, 6.46 eV along b and 6.76 eV along c.", "Up to 13 eV, the mean ε₂, smoothed by 0.1 eV, has peaks of 2.1 at 8.4 eV and 2.9 at 11.0 eV."]}, "run_times": {"this_property": ["HSE06 single point with band energies (80 atoms, 8 k-points, bands at 5 k-points): 50 s on 32 vCPUs (AMD EPYC).", "r²SCAN single point with independent-particle optics (80 atoms, 18 k-points, 493 bands, k·p interpolation between the k-points): 3.4 min on 16 vCPUs (Intel Xeon).", "r²SCAN single point with independent-particle optics (80 atoms, 18 k-points, 1 k-point for the optics, 182 empty bands): 91 s on 16 vCPUs (Intel Xeon).", "Together these used 1.8 vCPU-hours."]}}